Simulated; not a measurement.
{"formula": "AgAl5Se8", "space_group": "P-42m", "property": "Seebeck coefficient against doping and temperature", "of": {"carriers": "electrons"}, "method": {"name": "Boltzmann equation at a constant relaxation time, on HSE06's bands with spin–orbit coupling, as our own script fitted them to its levels and r²SCAN's", "program": "The DFT code and BoltzTraP2 26.3.1", "known_error": "In our only tests with gaps over 1 eV in r²SCAN, on three oxides and TiCoSb, whose gaps reach 2.2 eV, it fell short of all 14 measured coefficients, typically by a third. Our checks add no k-points between the lines that a note describes, so a value can occasionally be off by several times what they show, above all where many bands cross near an edge, as in a supercell."}, "notes": ["Each mass is that of one parabolic band with as many electrons and the same conductivity or Seebeck coefficient.", "The values without an axis are for grains of all orientations side by side.", "While one sign of carrier conducts, the coefficient depends on how the relaxation time changes with energy, and not on its length. The second set of values has scattering in proportion to the density of states, which in doped crystals missed measurements by more, nearly always falling short, and sometimes had the wrong sign.", "Doping only moves the Fermi level in the static crystal's bands, which is crude at 10²¹ per cm³. Phonon drag and polarons are left out, and whether the crystal can be so doped or so heated isn't calculated.", "The remaining notes are on the crystal's structure and ground state.", "r²SCAN+rVV10 puts Cu's and Ag's filled d levels too high, so such a compound's gap is typically 0.6 to 1.1 eV too narrow, and can close."], "structure": {"cell": {"a": 5.447, "c": 11.552}, "sites": [["Ag", "1a", 0, 0, 0], ["Al", "1b", 0.5, 0.5, 0.5], ["Al", "4m", 0, 0.5, 0.2562], ["Se", "4n", 0.2362, 0.2362, 0.3885], ["Se", "4n", 0.2689, 0.2689, 0.8611]], "relaxed_in": "r²SCAN+rVV10", "starting_structure": "a calculated one, made by putting other elements into a structure from the Materials Project or the Crystallography Open Database and relaxing it with the learned potential PET-OMat"}, "values": {"net_doping_per_cm3": [1e+18, 1e+19, 1e+20, 1e+21], "seebeck_coefficient_microvolt_per_K": {"300 K": [-315, -150, -87, -40], "600 K": [-473, -290, -159, -75], "900 K": [-580, -387, -222, -106]}, "seebeck_coefficient_with_scattering_by_density_of_states_microvolt_per_K": {"300 K": [-249, -72, -17, -12], "600 K": [-350, -161, -39, -24], "900 K": [-431, -238, -83, -35]}, "seebeck_coefficient_by_axis_microvolt_per_K": {"a": {"300 K": [-323, -162, -89, -39], "600 K": [-485, -300, -159, -76], "900 K": [-585, -392, -222, -109]}, "c": {"300 K": [-294, -115, -73, -40], "600 K": [-429, -246, -157, -71], "900 K": [-555, -365, -223, -91]}}, "conductivity_over_relaxation_time_1e18_per_ohm_m_s": {"300 K": [0.11, 0.98, 6.5, 50], "600 K": [0.081, 0.77, 6.2, 49], "900 K": [0.066, 0.64, 5.8, 48]}, "conductivity_over_relaxation_time_by_axis_1e18_per_ohm_m_s": {"a": {"300 K": [0.12, 1.1, 8.5, 60], "600 K": [0.095, 0.92, 7.9, 60], "900 K": [0.081, 0.8, 7.3, 59]}, "c": {"300 K": [0.093, 0.76, 2.5, 29], "600 K": [0.052, 0.46, 2.8, 27], "900 K": [0.036, 0.34, 2.8, 25]}}, "fermi_level_above_the_conduction_band_bottom_eV": {"300 K": [-0.02, 0.06, 0.18, 0.45], "600 K": [-0.13, 0.0, 0.15, 0.44], "900 K": [-0.28, -0.1, 0.11, 0.42]}, "conductivity_mass_in_electron_masses": {"300 K": [0.26, 0.29, 0.43, 0.57], "600 K": [0.35, 0.37, 0.45, 0.58], "900 K": [0.43, 0.44, 0.49, 0.59]}, "seebeck_mass_in_electron_masses": {"300 K": [0.25, 0.28, 0.66, 1.3], "600 K": [0.43, 0.47, 0.71, 1.3], "900 K": [0.65, 0.68, 0.83, 1.3]}, "highest_power_factor_over_relaxation_time_1e10_W_per_m_K2_s": {"300 K": 7.8, "600 K": 27, "900 K": 54}, "doping_at_that_power_factor_per_cm3": {"300 K": 1e+21, "600 K": 1e+21, "900 K": 1e+21}, "seebeck_coefficient_at_that_power_factor_microvolt_per_K": {"300 K": -40, "600 K": -75, "900 K": -106}, "with_a_coefficient_of_at_least_100_microvolt_per_K": {"highest_power_factor_over_relaxation_time_1e10_W_per_m_K2_s": {"300 K": 4.5, "600 K": 23}, "doping_at_that_power_factor_per_cm3": {"300 K": 6e+19, "600 K": 4e+20}, "seebeck_coefficient_at_that_power_factor_microvolt_per_K": {"300 K": -100, "600 K": -100}}, "gap_of_these_bands_eV": 2.24}, "ground_state": {"method": "r²SCAN+rVV10", "program": "dft", "energy_above_hull_meV_per_atom": 14, "magnetic_order": "none"}, "notes_on_the_results": {"notes": ["The bands are r²SCAN's, corrected by a fit to HSE06's own levels at 36 k-points. Near the edges the fit misses a point that is left out of it by about 2 meV, on average.", "The bands have a gap of 2.24 eV, against a gap of 1.82 eV in r²SCAN with spin–orbit coupling.", "Within 0.3 eV of their bottom, the conduction bands have minima at Γ (one valley), at Γ (one valley, 0.14 eV higher) and at Γ (one valley, shared by 2 bands, 0.26 eV higher).", "The sums count the calculated bands' states within 1.2 eV of the band edges, with BoltzTraP2's limit on the Fermi function's argument (fd._FD_XMAX) set to 60. For the second set, our script finds the mean squared velocity at each energy in bins of 0.005 meV, on up to eight randomly shifted k-meshes.", "BoltzTraP2 interpolated the bands from 688 k-points that symmetry leaves distinct, and misses further points near the edges by about 1 meV. The crystal's lattice planes lie up to 11.6 Å apart, so each k-point near a band edge was put on a line of 16 across the zone, at right angles to those planes. As a check, the sums were repeated with lines of half as many, and with a Fourier series that is smoother from one line to the next, each time with other random shifts. That changes the given tables of Seebeck coefficients and conductivities by 3% or less, with a coefficient's size taken as at least 86 μV/K and at most 500.", "The highest power factor is sought among the dopings of 10¹⁷ to 10²¹ per cm³ that give the coefficient the carriers' own sign, and leave the Fermi level within 0.5 eV of the gap. At 300, 600 and 900 K it is still rising at one of those limits. At 300 and 600 K its coefficient is under 100 μV/K in size, so the carriers' own conduction of heat would leave a poor thermoelectric."]}, "run_times": {"this_property": ["r²SCAN single point, 2 runs (14 atoms): 12 s (32 k-points) and 25 s (128 k-points) on 4 vCPUs (AMD EPYC).", "r²SCAN single point with band energies, 2 runs (14 atoms, 32 k-points): 16 s (bands at 12 k-points) and 23 s (bands at 26 k-points) on 4 vCPUs (AMD EPYC).", "r²SCAN+SOC single point with band energies, 7 runs (14 atoms, 32 k-points): from 18 s (bands at 6 k-points) to 2.4 min (bands at 87 k-points) on 16 vCPUs (Intel Xeon), summing to 7.7 min.", "Gaussian-process model of a hybrid's correction to the bands, 3 runs: 1 to 3 s each on 4 vCPUs (AMD EPYC), summing to 6 s.", "HSE06+SOC single point with band energies, 4 runs (14 atoms, 18 k-points, light settings): from 2.6 min (bands at 6 k-points) to 3.0 min (bands at 9 k-points) on 32 vCPUs (Intel Xeon), summing to 11 min.", "r²SCAN+SOC single point with band energies, 5 runs (14 atoms, 32 k-points): from 80 s to 2.8 min (both of those: bands at 85 k-points) on 16 vCPUs (Intel Xeon), summing to 9.4 min.", "BoltzTraP2, band interpolation and Boltzmann transport, 3 runs (14 atoms, 22 bands): from 17 s (361 irreducible k-points) to 23 s (688 irreducible k-points) on 4 vCPUs (AMD EPYC), summing to 58 s.", "BoltzTraP2, band interpolation and search for valleys (14 atoms, 22 bands, 271 irreducible k-points): 3 s on 4 vCPUs (AMD EPYC).", "Together these used 11 vCPU-hours."]}}